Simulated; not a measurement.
{"material": "P6₃/mmc Ta₃AlC₂(0001) on P-6m2 MoC(10-11)", "family": "joints between two conductors", "design": {"substrate": "MoC", "film": "Ta3AlC2", "fit": 1}, "method": "One abrupt interface between two stoichiometric slabs in vacuum, at 0 K, with the film strained to the substrate. Indices are on the axes of each space group's standard setting. Each crystal was relaxed beforehand in r²SCAN+rVV10 in VASP. The learned potential PET-MAD ranked its faces and endings, and with D3 chose the arrangement, and but for magnetic metals and some other magnets set the film's thinning and inner displacements and each slab's far face, which DFT holds as they are. r²SCAN+rVV10 in our DFT code (PAW, 480 eV, dipole correction) relaxed up to 6 Å on each side of the interface, and the same atoms of each slab alone, for up to three pairs of endings. The values are those of the pair with the highest work of separation less the cost of its two cuts, which is the potential's less what the bare slabs gain in DFT.", "check_against_measurements": {"summary": "The works were compared with published values for 30 pairs. The 6 pairs of solid elements, whose values rest on estimated surface energies, were 0.27 J/m² off (root mean square), but the 24 of a metal on a carbide, nitride or boride, mostly measured as liquid drops and then raised by 28% (the median by which the solid metals' calculated surface energies exceed their liquids' measured surface tensions), were 1.3 J/m² too high on average, and their differences hardly beat predicting none (1.15 against 1.26 J/m²). The work functions of 41 faces, nearly all of elements, were 0.31 eV off, and 0.11 eV too low on average. Works between other compounds, and the distance, are unchecked. About a fifth of the library was added after this comparison: most of its magnets, ordered alloys and semimetals, every crystal of over 24 atoms, and those with Pr, Nd or a noble gas.", "properties": {"work of separation": {"bar": "missed, with an error in a change of 1.18 J/m², against a bar of 0.45 and 1.44 for predicting no change", "least_change_taken_as_resolved": "1.45 J/m²"}, "contact potential": {"bar": "missed, with an error in a change of 0.41 eV, against a bar of 0.30 and 0.82 for predicting no change", "least_change_taken_as_resolved": "0.45 eV"}}}, "warnings": ["Nothing tests how far the two crystals would react in time, or whether this interface could be grown. Other faces, endings or oxygen contents can give very different values."], "substrate": {"formula": "MoC", "space_group": "P-6m2", "lattice_lengths_A": [2.909, 2.909, 2.82], "face": "(10-11)", "cells_in_the_ending": 1, "outer_planes_before_relaxing": "Mo, C at 0.3 Å, Mo at 1.9 Å, C at 2.2 Å", "on_the_relaxed_bare_face": "each element's outermost atom lies at a depth of 0.0 Å for Mo and 0.2 Å for C", "bare_work_function_eV": 4.01}, "film": {"formula": "Ta3AlC2", "space_group": "P6_3/mmc", "lattice_lengths_A": [3.081, 3.081, 19.154], "face": "(0001)", "cells_in_the_ending": 1, "outer_planes_before_relaxing": "Ta, C at 1.3 Å, Ta at 2.6 Å", "on_the_relaxed_bare_face": "each element's outermost atom lies at a depth of 0.0 Å for Ta, 1.2 Å for C and 7.3 Å for Al", "note": "The lattice lengths are the unstrained crystal's, and the bare levels the strained film's.", "bare_work_function_eV": 5.08}, "fit": "8 cells of Ta₃AlC₂(0001) on 6 of MoC(10-11), with [1-540] along [11-2-3], in 66.0 Å² and 180 atoms; the film is strained by +1.8% and −1.5% in the plane and +0.1% along its normal", "values": {"work_of_separation_J_per_m2": 5.19, "shortest_distance_across_A": 2.3, "contact_potential_eV": 1.07}, "standard_errors": {}, "definitions": {"work_of_separation_J_per_m2": "The energy to part the interface into two relaxed slabs, with the film still strained.", "shortest_distance_across_A": "The shortest distance between an atom of the substrate and one of the film.", "contact_potential_eV": "The film's work function less the substrate's, on the bare faces that join."}, "search": ["the learned potential PET-MAD, with D3's dispersion, relaxed 32 placings of 2 pairs of endings, and has a work of separation of 5.53 J/m² for this one", "MoC ends, before relaxing and in one cell of its face, in Mo, C at 0.3 Å, Mo at 1.9 Å, C at 2.2 Å", "Ta₃AlC₂ ends, before relaxing and in one cell of its face, in Ta, C at 1.3 Å, Ta at 2.6 Å"], "other_endings": [], "bonding": "shortest distance across 2.30 Å (Ta–C, the film's atom first); contacts within 1.17 times their covalent radii and 0.7 Å of both atoms' shortest: Ta–C 10.6 per nm² at 2.30–2.78 Å, Ta–Mo 21.2 per nm² at 2.64–3.20 Å", "structure": {"cell_A": [[-2.909, 7.562, 0.0], [-7.272, -3.781, 0.0], [0.0, 0.0, 44.8]], "symbols": "C Mo C Mo C Mo C Mo C Mo C Mo C Mo C Mo C Mo C Mo C Mo C Mo C Mo C Mo C Mo C Mo C Mo C Mo C Mo C Mo C Mo C Mo C Mo C Mo C Mo C Mo C Mo C Mo C Mo C Mo C Mo C Mo C Mo C Mo C Mo C Mo C Mo C Mo C Mo C Mo C Mo C Mo Al Ta C Ta C Ta Al Ta C Ta C Ta Al Ta C Ta C Ta Al Ta C Ta C Ta Al Ta C Ta C Ta Al Ta C Ta C Ta Al Ta C Ta C Ta Al Ta C Ta C Ta Al Ta C Ta C Ta Al Ta C Ta C Ta Al Ta C Ta C Ta Al Ta C Ta C Ta Al Ta C Ta C Ta Al Ta C Ta C Ta Al Ta C Ta C Ta Al Ta C Ta C Ta", "substrate_atoms": 84, "positions_from_the_learned_potential_A": [[-4.36, 6.6, 7.16], [-5.82, 5.07, 7.4], [-4.36, 4.54, 8.97], [-4.36, 6.7, 9.24], [-2.91, -1.36, 10.83], [-4.36, 4.61, 11.13], [-5.82, 4.14, 12.69], [-2.91, -1.25, 13.0], [-4.37, 5.84, 14.56], [-5.82, 4.23, 14.87], [-2.9, -0.04, 16.41], [-4.38, 5.9, 16.77], [-5.86, 5.41, 18.46], [-7.33, 3.8, 18.62], [-2.91, 2.82, 7.16], [-4.36, 1.29, 7.4], [-2.91, 0.75, 8.97], [-2.91, 2.92, 9.24], [-4.37, 2.42, 10.83], [-2.91, 0.83, 11.13], [-4.36, 0.36, 12.69], [-4.36, 2.53, 13.0], [-2.91, 2.05, 14.56], [-4.36, 0.44, 14.87], [-4.37, 3.75, 16.39], [-2.89, 2.14, 16.76], [-4.33, 1.68, 18.35], [-5.81, 0.07, 18.54], [-8.73, 2.82, 7.16], [-2.91, 5.07, 7.4], [-8.73, 0.75, 8.97], [-8.73, 2.92, 9.24], [-2.91, 6.2, 10.83], [-8.73, 0.83, 11.13], [-2.91, 4.14, 12.69], [-2.91, 6.31, 13.0], [-8.73, 2.06, 14.56], [-2.91, 4.23, 14.86], [-2.91, 7.53, 16.43], [-8.74, 2.14, 16.77], [-2.95, 5.41, 18.36], [-4.36, 3.82, 18.55], [-7.27, -0.96, 7.16], [-1.45, 1.29, 7.4], [-7.27, -3.03, 8.97], [-7.27, -0.86, 9.24], [-1.46, 2.42, 10.83], [-7.27, -2.95, 11.13], [-1.45, 0.36, 12.69], [-1.45, 2.53, 13.0], [-7.27, -1.73, 14.57], [-1.45, 0.44, 14.88], [-1.45, 3.75, 16.38], [-7.25, -1.65, 16.77], [-1.43, 1.67, 18.37], [-2.96, 0.04, 18.55], [-5.82, 2.82, 7.16], [-7.27, 1.29, 7.4], [-5.82, 0.75, 8.97], [-5.82, 2.92, 9.24], [-7.27, 2.42, 10.83], [-5.82, 0.83, 11.13], [-7.27, 0.36, 12.69], [-7.27, 2.53, 13.0], [-5.82, 2.06, 14.56], [-7.27, 0.45, 14.87], [-7.28, 3.75, 16.42], [-5.81, 2.15, 16.76], [-7.27, 1.67, 18.37], [-8.7, 0.06, 18.52], [-4.36, -0.96, 7.16], [-5.82, -2.49, 7.4], [-7.27, 4.54, 8.97], [-4.36, -0.86, 9.24], [-5.82, -1.36, 10.83], [-7.27, 4.61, 11.13], [-8.73, 4.14, 12.69], [-5.82, -1.25, 13.0], [-4.36, -1.73, 14.57], [-8.73, 4.23, 14.88], [-5.81, -0.04, 16.39], [-4.37, -1.67, 16.78], [-5.83, -2.14, 18.44], [-0.09, -0.0, 18.6], [-4.2, 3.62, 37.64], [-5.88, 4.23, 35.45], [-4.48, 5.33, 34.21], [-4.17, 3.59, 32.9], [-5.85, 4.21, 31.6], [-4.45, 5.3, 30.33], [-4.13, 3.56, 28.11], [-4.45, 5.3, 25.89], [-5.84, 4.2, 24.65], [-4.15, 3.56, 23.31], [-4.45, 5.32, 22.07], [-5.86, 4.26, 20.82], [-7.29, 3.15, 37.64], [-8.97, 3.76, 35.45], [-7.57, 4.85, 34.21], [-7.26, 3.11, 32.9], [-8.95, 3.74, 31.6], [-7.54, 4.83, 30.33], [-7.22, 3.08, 28.11], [-7.54, 4.83, 25.89], [-8.93, 3.73, 24.65], [-7.23, 3.09, 23.34], [-7.54, 4.86, 22.13], [-8.94, 3.81, 20.92], [-3.11, 6.45, 37.64], [-1.88, -0.49, 35.45], [-0.48, 0.6, 34.21], [-3.08, 6.42, 32.9], [-1.86, -0.52, 31.6], [-0.45, 0.57, 30.33], [-3.04, 6.39, 28.11], [-0.45, 0.57, 25.89], [-1.85, -0.51, 24.66], [-3.06, 6.42, 23.37], [-0.5, 0.63, 22.11], [-1.86, -0.49, 20.92], [-3.29, -1.58, 37.64], [-4.97, -0.97, 35.45], [-3.57, 0.13, 34.21], [-3.26, -1.61, 32.9], [-4.95, -0.99, 31.6], [-3.54, 0.1, 30.33], [-3.22, -1.64, 28.11], [-3.54, 0.1, 25.89], [-4.95, -0.98, 24.66], [-3.26, -1.6, 23.39], [-3.59, 0.14, 22.05], [-4.95, -1.03, 20.79], [-6.38, -2.05, 37.64], [-8.06, -1.44, 35.45], [-6.66, -0.35, 34.21], [-6.35, -2.09, 32.9], [-8.04, -1.46, 31.6], [-6.63, -0.37, 30.33], [-6.31, -2.12, 28.11], [-6.63, -0.37, 25.89], [-8.05, -1.45, 24.65], [-6.37, -2.06, 23.39], [-6.66, -0.36, 21.98], [-8.06, -1.48, 20.67], [-2.2, 1.25, 37.64], [-3.88, 1.87, 35.45], [-2.48, 2.96, 34.21], [-2.17, 1.22, 32.9], [-3.86, 1.84, 31.6], [-2.45, 2.94, 30.33], [-2.13, 1.19, 28.11], [-2.45, 2.94, 25.89], [-3.88, 1.84, 24.65], [-2.2, 1.25, 23.35], [-2.48, 2.94, 21.94], [-3.93, 1.85, 20.63], [-5.29, 0.78, 37.64], [-6.97, 1.4, 35.45], [-5.57, 2.49, 34.21], [-5.26, 0.75, 32.9], [-6.95, 1.37, 31.6], [-5.54, 2.46, 30.33], [-5.22, 0.72, 28.11], [-5.54, 2.46, 25.89], [-6.95, 1.36, 24.65], [-5.28, 0.75, 23.3], [-5.57, 2.47, 21.96], [-7.04, 1.42, 20.66], [-8.38, 0.31, 37.64], [-2.79, 4.7, 35.45], [-8.66, 2.02, 34.21], [-8.35, 0.28, 32.9], [-2.76, 4.68, 31.6], [-8.63, 1.99, 30.33], [-8.31, 0.25, 28.11], [-8.63, 1.99, 25.89], [-2.76, 4.67, 24.64], [-8.35, 0.27, 23.28], [-8.66, 2.01, 22.01], [-2.81, 4.74, 20.71]], "relaxed_positions_A": [[-4.36, 6.6, 7.16], [-5.82, 5.07, 7.4], [-4.36, 4.54, 8.97], [-4.36, 6.7, 9.24], [-2.91, -1.36, 10.83], [-4.36, 4.61, 11.13], [-5.82, 4.14, 12.69], [-2.91, -1.25, 13.0], [-4.37, 5.81, 14.57], [-5.82, 4.2, 14.87], [-2.9, -0.08, 16.43], [-4.38, 5.87, 16.77], [-5.85, 5.33, 18.43], [-7.33, 3.75, 18.6], [-2.91, 2.82, 7.16], [-4.36, 1.29, 7.4], [-2.91, 0.75, 8.97], [-2.91, 2.92, 9.24], [-4.37, 2.42, 10.83], [-2.91, 0.83, 11.13], [-4.36, 0.36, 12.69], [-4.36, 2.53, 13.0], [-2.91, 2.03, 14.58], [-4.36, 0.42, 14.88], [-4.37, 3.71, 16.41], [-2.89, 2.1, 16.77], [-4.32, 1.65, 18.4], [-5.8, 0.02, 18.55], [-8.73, 2.82, 7.16], [-2.91, 5.07, 7.4], [-8.73, 0.75, 8.97], [-8.73, 2.92, 9.24], [-2.91, 6.2, 10.83], [-8.73, 0.83, 11.13], [-2.91, 4.14, 12.69], [-2.91, 6.31, 13.0], [-8.73, 2.03, 14.58], [-2.91, 4.2, 14.87], [-2.9, 7.49, 16.45], [-8.72, 2.1, 16.76], [-2.93, 5.33, 18.39], [-4.37, 3.77, 18.56], [-7.27, -0.96, 7.16], [-1.45, 1.29, 7.4], [-7.27, -3.03, 8.97], [-7.27, -0.86, 9.24], [-1.46, 2.42, 10.83], [-7.27, -2.95, 11.13], [-1.45, 0.36, 12.69], [-1.45, 2.53, 13.0], [-7.27, -1.75, 14.58], [-1.45, 0.42, 14.88], [-1.45, 3.71, 16.41], [-7.27, -1.69, 16.79], [-1.42, 1.65, 18.41], [-2.96, -0.01, 18.56], [-5.82, 2.82, 7.16], [-7.27, 1.29, 7.4], [-5.82, 0.75, 8.97], [-5.82, 2.92, 9.24], [-7.27, 2.42, 10.83], [-5.82, 0.83, 11.13], [-7.27, 0.36, 12.69], [-7.27, 2.53, 13.0], [-5.82, 2.03, 14.57], [-7.27, 0.42, 14.87], [-7.28, 3.72, 16.43], [-5.81, 2.11, 16.76], [-7.25, 1.61, 18.39], [-8.69, 0.01, 18.53], [-4.36, -0.96, 7.16], [-5.82, -2.49, 7.4], [-7.27, 4.54, 8.97], [-4.36, -0.86, 9.24], [-5.82, -1.36, 10.83], [-7.27, 4.61, 11.13], [-8.73, 4.14, 12.69], [-5.82, -1.25, 13.0], [-4.36, -1.75, 14.58], [-8.73, 4.2, 14.88], [-5.82, -0.08, 16.42], [-4.38, -1.69, 16.79], [-5.83, -2.18, 18.58], [-0.11, -0.06, 18.6], [-4.19, 3.63, 37.7], [-5.87, 4.25, 35.5], [-4.47, 5.34, 34.26], [-4.16, 3.6, 32.95], [-5.85, 4.22, 31.65], [-4.44, 5.31, 30.38], [-4.13, 3.57, 28.16], [-4.44, 5.31, 25.94], [-5.84, 4.21, 24.68], [-4.15, 3.59, 23.32], [-4.46, 5.34, 22.1], [-5.85, 4.29, 20.83], [-7.28, 3.16, 37.7], [-8.96, 3.77, 35.5], [-7.56, 4.87, 34.26], [-7.25, 3.13, 32.95], [-8.94, 3.75, 31.65], [-7.53, 4.84, 30.38], [-7.22, 3.1, 28.16], [-7.53, 4.84, 25.94], [-8.93, 3.74, 24.69], [-7.24, 3.12, 23.36], [-7.54, 4.87, 22.14], [-8.94, 3.84, 20.89], [-3.1, 6.47, 37.7], [-1.87, -0.48, 35.5], [-0.47, 0.61, 34.26], [-3.07, 6.43, 32.95], [-1.85, -0.5, 31.65], [-0.44, 0.59, 30.38], [-3.04, 6.41, 28.16], [-0.44, 0.59, 25.94], [-1.84, -0.49, 24.7], [-3.07, 6.43, 23.39], [-0.48, 0.63, 22.12], [-1.88, -0.49, 20.94], [-3.28, -1.57, 37.7], [-4.97, -0.95, 35.5], [-3.56, 0.14, 34.26], [-3.25, -1.6, 32.95], [-4.94, -0.98, 31.65], [-3.53, 0.12, 30.38], [-3.22, -1.63, 28.16], [-3.53, 0.11, 25.94], [-4.94, -0.96, 24.69], [-3.26, -1.6, 23.43], [-3.58, 0.15, 22.08], [-4.97, -1.03, 20.82], [-6.37, -2.04, 37.7], [-8.06, -1.43, 35.5], [-6.65, -0.33, 34.26], [-6.34, -2.07, 32.95], [-8.03, -1.45, 31.65], [-6.63, -0.36, 30.38], [-6.31, -2.1, 28.16], [-6.62, -0.36, 25.94], [-8.04, -1.44, 24.68], [-6.35, -2.06, 23.42], [-6.66, -0.33, 22.02], [-8.04, -1.5, 20.7], [-2.19, 1.27, 37.7], [-3.87, 1.88, 35.5], [-2.47, 2.98, 34.26], [-2.16, 1.24, 32.95], [-3.85, 1.86, 31.65], [-2.44, 2.95, 30.38], [-2.13, 1.21, 28.16], [-2.44, 2.95, 25.94], [-3.87, 1.86, 24.68], [-2.17, 1.26, 23.39], [-2.47, 2.96, 21.99], [-3.92, 1.86, 20.67], [-5.28, 0.8, 37.7], [-6.96, 1.41, 35.5], [-5.56, 2.5, 34.26], [-5.25, 0.76, 32.95], [-6.94, 1.39, 31.65], [-5.53, 2.48, 30.38], [-5.22, 0.73, 28.16], [-5.53, 2.48, 25.94], [-6.95, 1.37, 24.67], [-5.26, 0.77, 23.33], [-5.57, 2.49, 22.0], [-7.03, 1.45, 20.67], [-8.37, 0.32, 37.7], [-2.78, 4.72, 35.5], [-8.65, 2.03, 34.26], [-8.34, 0.29, 32.95], [-2.76, 4.69, 31.65], [-8.63, 2.01, 30.38], [-8.31, 0.26, 28.16], [-8.62, 2.0, 25.94], [-2.75, 4.68, 24.67], [-8.34, 0.29, 23.31], [-8.66, 2.04, 22.03], [-2.81, 4.75, 20.73]], "largest_force_eV_per_A": 0.039}, "run_times": ["structure search with the learned potential PET-MAD and D3 (180 atoms): 184 s on 16 vCPUs (Intel Xeon).", "r²SCAN+rVV10 relaxation of a slab in our DFT code, 3 runs (84 to 180 atoms): 36 to 314 s each on 16 vCPUs (AMD EPYC).", "r²SCAN+rVV10 single point of a slab in our DFT code, 3 runs (84 to 180 atoms): 35 to 278 s each on 16 vCPUs (AMD EPYC, Intel Xeon)."]}